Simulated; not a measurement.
{"series": "dissociative adsorption, as the site's atoms change (reaction: H₂O(g) → OH* + H*; crystal: Ge; face: (001)-2×1; cover of the other sites: none; site: neighbouring atoms of two dimers in one row)", "what_changes": "the site's atoms", "about": "These values are gathered from the members' own records, and the series may have further members that aren't given here. A pair of members is compared in the methods that have both. The methods disagree on it if two put it in opposite orders, each by more than any stated margin, and it's otherwise too close to tell if one is within that margin. Signs are counted likewise. A percentage is null where the mean size is within the margin. Agreement between methods doesn't show that they're right.", "quantities": [{"quantity": "the barrier from the lowest earlier minimum on the surface to the saddle, in eV", "methods_and_checks": ["Plane-wave PAW DFT on slabs in the DFT code, with no zero-point terms. A learned potential proposed the structures, r²SCAN+rVV10 converged them, and any other method is a single point on those. This sort of step missed our check against measurements. Against 3 measured activation energies of hydrides' and HCl's sticking on Si(001) and Ge(001), with zero-point terms added and the lowest of our mechanisms for each, r²SCAN+rVV10 was off by 0.33 eV on average (98% of their mean size), and too low in each. On the same structures the error was 0.26 eV (77%) in HSE06-D3(BJ), 0.21 eV (62%) in rev-vdW-DF2, 0.19 eV (57%) in RPBE. An apparent activation energy of sticking is only a rough measure of the saddle's energy from the gas. RPBE has no dispersion term, so can put a state that dispersion binds, as it does a large adsorbed molecule, far too high. The methods' agreement is therefore also counted without it."], "members": [{"member": "at neighbouring atoms of two dimers in one row (bare Ge and bare Ge)", "r²SCAN+rVV10": 0.77, "HSE06-D3(BJ)": 0.96, "rev-vdW-DF2": 0.77, "RPBE": 0.86}, {"member": "at neighbouring atoms of two dimers in one row (bare Ge and bare Sn)", "r²SCAN+rVV10": 0.88, "HSE06-D3(BJ)": 1.06, "rev-vdW-DF2": 0.9, "RPBE": 0.95}], "agreement": {"margin": 0.03, "all methods but RPBE": {"on_each_member's_sign": {"agree": 2, "disagree": 0}, "on_each_pair's_order": {"agree": 1, "disagree": 0}}, "all methods": {"on_each_member's_sign": {"agree": 2, "disagree": 0}, "on_each_pair's_order": {"agree": 1, "disagree": 0}}, "HSE06-D3(BJ) against r²SCAN+rVV10": {"on_each_member's_sign": {"agree": 2, "disagree": 0}, "on_each_pair's_order": {"agree": 1, "disagree": 0}, "mean_difference": 0.185, "mean_absolute_difference_as_percent_of_the_mean_size": 22.4, "mean_absolute_difference_in_changes_between_members_as_percent_of_their_mean_size": 9.1}, "rev-vdW-DF2 against r²SCAN+rVV10": {"on_each_member's_sign": {"agree": 2, "disagree": 0}, "on_each_pair's_order": {"agree": 1, "disagree": 0}, "mean_difference": 0.01, "mean_absolute_difference_as_percent_of_the_mean_size": 1.2, "mean_absolute_difference_in_changes_between_members_as_percent_of_their_mean_size": 18.2}, "RPBE against r²SCAN+rVV10": {"on_each_member's_sign": {"agree": 2, "disagree": 0}, "on_each_pair's_order": {"agree": 1, "disagree": 0}, "mean_difference": 0.08, "mean_absolute_difference_as_percent_of_the_mean_size": 9.7, "mean_absolute_difference_in_changes_between_members_as_percent_of_their_mean_size": 18.2}}}, {"quantity": "the largest rise on the whole way from the reactants to the products, any desorption included, in eV", "methods_and_checks": ["Plane-wave PAW DFT on slabs in the DFT code, with no zero-point terms. A learned potential proposed the structures, r²SCAN+rVV10 converged them, and any other method is a single point on those. This sort of step missed our check against measurements. Against 3 measured activation energies of hydrides' and HCl's sticking on Si(001) and Ge(001), with zero-point terms added and the lowest of our mechanisms for each, r²SCAN+rVV10 was off by 0.33 eV on average (98% of their mean size), and too low in each. On the same structures the error was 0.26 eV (77%) in HSE06-D3(BJ), 0.21 eV (62%) in rev-vdW-DF2, 0.19 eV (57%) in RPBE. An apparent activation energy of sticking is only a rough measure of the saddle's energy from the gas. RPBE has no dispersion term, so can put a state that dispersion binds, as it does a large adsorbed molecule, far too high. The methods' agreement is therefore also counted without it."], "members": [{"member": "at neighbouring atoms of two dimers in one row (bare Ge and bare Ge)", "r²SCAN+rVV10": 0.77, "HSE06-D3(BJ)": 0.96, "rev-vdW-DF2": 0.77, "RPBE": 0.86}, {"member": "at neighbouring atoms of two dimers in one row (bare Ge and bare Sn)", "r²SCAN+rVV10": 0.88, "HSE06-D3(BJ)": 1.06, "rev-vdW-DF2": 0.9, "RPBE": 0.95}], "agreement": {"margin": 0.03, "all methods but RPBE": {"on_each_member's_sign": {"agree": 2, "disagree": 0}, "on_each_pair's_order": {"agree": 1, "disagree": 0}}, "all methods": {"on_each_member's_sign": {"agree": 2, "disagree": 0}, "on_each_pair's_order": {"agree": 1, "disagree": 0}}, "HSE06-D3(BJ) against r²SCAN+rVV10": {"on_each_member's_sign": {"agree": 2, "disagree": 0}, "on_each_pair's_order": {"agree": 1, "disagree": 0}, "mean_difference": 0.185, "mean_absolute_difference_as_percent_of_the_mean_size": 22.4, "mean_absolute_difference_in_changes_between_members_as_percent_of_their_mean_size": 9.1}, "rev-vdW-DF2 against r²SCAN+rVV10": {"on_each_member's_sign": {"agree": 2, "disagree": 0}, "on_each_pair's_order": {"agree": 1, "disagree": 0}, "mean_difference": 0.01, "mean_absolute_difference_as_percent_of_the_mean_size": 1.2, "mean_absolute_difference_in_changes_between_members_as_percent_of_their_mean_size": 18.2}, "RPBE against r²SCAN+rVV10": {"on_each_member's_sign": {"agree": 2, "disagree": 0}, "on_each_pair's_order": {"agree": 1, "disagree": 0}, "mean_difference": 0.08, "mean_absolute_difference_as_percent_of_the_mean_size": 9.7, "mean_absolute_difference_in_changes_between_members_as_percent_of_their_mean_size": 18.2}}}, {"quantity": "the saddle's energy from the gas, in eV", "methods_and_checks": ["Plane-wave PAW DFT on slabs in the DFT code, with no zero-point terms. A learned potential proposed the structures, r²SCAN+rVV10 converged them, and any other method is a single point on those. This sort of step missed our check against measurements. Against 3 measured activation energies of hydrides' and HCl's sticking on Si(001) and Ge(001), with zero-point terms added and the lowest of our mechanisms for each, r²SCAN+rVV10 was off by 0.33 eV on average (98% of their mean size), and too low in each. On the same structures the error was 0.26 eV (77%) in HSE06-D3(BJ), 0.21 eV (62%) in rev-vdW-DF2, 0.19 eV (57%) in RPBE. An apparent activation energy of sticking is only a rough measure of the saddle's energy from the gas. RPBE has no dispersion term, so can put a state that dispersion binds, as it does a large adsorbed molecule, far too high. The methods' agreement is therefore also counted without it."], "members": [{"member": "at neighbouring atoms of two dimers in one row (bare Ge and bare Ge)", "r²SCAN+rVV10": 0.13, "HSE06-D3(BJ)": 0.39, "rev-vdW-DF2": 0.29, "RPBE": 0.67}, {"member": "at neighbouring atoms of two dimers in one row (bare Ge and bare Sn)", "r²SCAN+rVV10": 0.2, "HSE06-D3(BJ)": 0.47, "rev-vdW-DF2": 0.38, "RPBE": 0.74}], "agreement": {"margin": 0.03, "all methods but RPBE": {"on_each_member's_sign": {"agree": 2, "disagree": 0}, "on_each_pair's_order": {"agree": 1, "disagree": 0}}, "all methods": {"on_each_member's_sign": {"agree": 2, "disagree": 0}, "on_each_pair's_order": {"agree": 1, "disagree": 0}}, "HSE06-D3(BJ) against r²SCAN+rVV10": {"on_each_member's_sign": {"agree": 2, "disagree": 0}, "on_each_pair's_order": {"agree": 1, "disagree": 0}, "mean_difference": 0.265, "mean_absolute_difference_as_percent_of_the_mean_size": 160.6, "mean_absolute_difference_in_changes_between_members_as_percent_of_their_mean_size": 14.3}, "rev-vdW-DF2 against r²SCAN+rVV10": {"on_each_member's_sign": {"agree": 2, "disagree": 0}, "on_each_pair's_order": {"agree": 1, "disagree": 0}, "mean_difference": 0.17, "mean_absolute_difference_as_percent_of_the_mean_size": 103.0, "mean_absolute_difference_in_changes_between_members_as_percent_of_their_mean_size": 28.6}, "RPBE against r²SCAN+rVV10": {"on_each_member's_sign": {"agree": 2, "disagree": 0}, "on_each_pair's_order": {"agree": 1, "disagree": 0}, "mean_difference": 0.54, "mean_absolute_difference_as_percent_of_the_mean_size": 327.3, "mean_absolute_difference_in_changes_between_members_as_percent_of_their_mean_size": 0.0}}}, {"quantity": "the adsorption energy, in eV", "methods_and_checks": ["Plane-wave PAW DFT on slabs in the DFT code, with no zero-point terms. A learned potential proposed the structures, r²SCAN+rVV10 converged them, and any other method is a single point on those. This sort of step missed our check against measurements. Against 3 measured activation energies of hydrides' and HCl's sticking on Si(001) and Ge(001), with zero-point terms added and the lowest of our mechanisms for each, r²SCAN+rVV10 was off by 0.33 eV on average (98% of their mean size), and too low in each. On the same structures the error was 0.26 eV (77%) in HSE06-D3(BJ), 0.21 eV (62%) in rev-vdW-DF2, 0.19 eV (57%) in RPBE. An apparent activation energy of sticking is only a rough measure of the saddle's energy from the gas. RPBE has no dispersion term, so can put a state that dispersion binds, as it does a large adsorbed molecule, far too high. The methods' agreement is therefore also counted without it."], "members": [{"member": "at neighbouring atoms of two dimers in one row (bare Ge and bare Ge)", "r²SCAN+rVV10": -0.65, "HSE06-D3(BJ)": -0.57, "rev-vdW-DF2": -0.48, "RPBE": -0.19}, {"member": "at neighbouring atoms of two dimers in one row (bare Ge and bare Sn)", "r²SCAN+rVV10": -0.68, "HSE06-D3(BJ)": -0.6, "rev-vdW-DF2": -0.52, "RPBE": -0.22}], "agreement": {"margin": 0.03, "all methods but RPBE": {"on_each_member's_sign": {"agree": 2, "disagree": 0}, "on_each_pair's_order": {"agree": 0, "disagree": 0, "too_close_to_tell": 1}}, "all methods": {"on_each_member's_sign": {"agree": 2, "disagree": 0}, "on_each_pair's_order": {"agree": 0, "disagree": 0, "too_close_to_tell": 1}}, "HSE06-D3(BJ) against r²SCAN+rVV10": {"on_each_member's_sign": {"agree": 2, "disagree": 0}, "on_each_pair's_order": {"agree": 0, "disagree": 0, "too_close_to_tell": 1}, "mean_difference": 0.08, "mean_absolute_difference_as_percent_of_the_mean_size": 12.0, "mean_absolute_difference_in_changes_between_members_as_percent_of_their_mean_size": 0.0}, "rev-vdW-DF2 against r²SCAN+rVV10": {"on_each_member's_sign": {"agree": 2, "disagree": 0}, "on_each_pair's_order": {"agree": 0, "disagree": 0, "too_close_to_tell": 1}, "mean_difference": 0.165, "mean_absolute_difference_as_percent_of_the_mean_size": 24.8, "mean_absolute_difference_in_changes_between_members_as_percent_of_their_mean_size": 33.3}, "RPBE against r²SCAN+rVV10": {"on_each_member's_sign": {"agree": 2, "disagree": 0}, "on_each_pair's_order": {"agree": 0, "disagree": 0, "too_close_to_tell": 1}, "mean_difference": 0.46, "mean_absolute_difference_as_percent_of_the_mean_size": 69.2, "mean_absolute_difference_in_changes_between_members_as_percent_of_their_mean_size": 0.0}}}, {"quantity": "the reaction energy, in eV", "methods_and_checks": ["Plane-wave PAW DFT on slabs in the DFT code, with no zero-point terms. A learned potential proposed the structures, r²SCAN+rVV10 converged them, and any other method is a single point on those. This sort of step missed our check against measurements. Against 3 measured activation energies of hydrides' and HCl's sticking on Si(001) and Ge(001), with zero-point terms added and the lowest of our mechanisms for each, r²SCAN+rVV10 was off by 0.33 eV on average (98% of their mean size), and too low in each. On the same structures the error was 0.26 eV (77%) in HSE06-D3(BJ), 0.21 eV (62%) in rev-vdW-DF2, 0.19 eV (57%) in RPBE. An apparent activation energy of sticking is only a rough measure of the saddle's energy from the gas. RPBE has no dispersion term, so can put a state that dispersion binds, as it does a large adsorbed molecule, far too high. The methods' agreement is therefore also counted without it."], "members": [{"member": "at neighbouring atoms of two dimers in one row (bare Ge and bare Ge)", "r²SCAN+rVV10": -1.07, "HSE06-D3(BJ)": -0.88, "rev-vdW-DF2": -0.72, "RPBE": -0.43}, {"member": "at neighbouring atoms of two dimers in one row (bare Ge and bare Sn)", "r²SCAN+rVV10": -0.74, "HSE06-D3(BJ)": -0.55, "rev-vdW-DF2": -0.41, "RPBE": -0.15}], "agreement": {"margin": 0.03, "all methods but RPBE": {"on_each_member's_sign": {"agree": 2, "disagree": 0}, "on_each_pair's_order": {"agree": 1, "disagree": 0}}, "all methods": {"on_each_member's_sign": {"agree": 2, "disagree": 0}, "on_each_pair's_order": {"agree": 1, "disagree": 0}}, "HSE06-D3(BJ) against r²SCAN+rVV10": {"on_each_member's_sign": {"agree": 2, "disagree": 0}, "on_each_pair's_order": {"agree": 1, "disagree": 0}, "mean_difference": 0.19, "mean_absolute_difference_as_percent_of_the_mean_size": 21.0, "mean_absolute_difference_in_changes_between_members_as_percent_of_their_mean_size": 0.0}, "rev-vdW-DF2 against r²SCAN+rVV10": {"on_each_member's_sign": {"agree": 2, "disagree": 0}, "on_each_pair's_order": {"agree": 1, "disagree": 0}, "mean_difference": 0.34, "mean_absolute_difference_as_percent_of_the_mean_size": 37.6, "mean_absolute_difference_in_changes_between_members_as_percent_of_their_mean_size": 6.1}, "RPBE against r²SCAN+rVV10": {"on_each_member's_sign": {"agree": 2, "disagree": 0}, "on_each_pair's_order": {"agree": 1, "disagree": 0}, "mean_difference": 0.615, "mean_absolute_difference_as_percent_of_the_mean_size": 68.0, "mean_absolute_difference_in_changes_between_members_as_percent_of_their_mean_size": 15.2}}}]}